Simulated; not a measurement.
{"material": "amorphous Si₀.₆Al₀.₄O₁.₈ on 4H-SiC", "family": "amorphous insulators on GaN and silicon carbide", "design": {"channel": "4H-SiC", "host": "Si", "guest": "Al", "share": 0.4, "nitrogen": 0}, "what": "one cell of amorphous Si₀.₆Al₀.₄O₁.₈", "formula": "Al16O72Si24", "method": "Quenched from the melt with the learned potential PET-MAD, which also gave the vibrations, and relaxed with its cell in r²SCAN (our DFT code). The gap with vibrations is from one snapshot, so its difference from the gap at rest is noisy. A gap is at Γ. It passes over one filled level for every 20 anions, and up to as many empty ones that are spread over fewer than ten atoms. The optical permittivity is from r²SCAN in VASP.", "check_against_measurements": {"summary": "Barriers for holes were compared with 18 photoemission values from three groups, mostly of simple oxides on GaN. A change of insulator within one group's values was 0.63 eV off, against 1.03 eV for predicting no change, but among the metal oxides alone it was hardly better than predicting no change. Barriers for electrons failed the same check (1.6 eV off, no better than no change), and oxynitrides, the interface's own dipole and the other properties are unchecked.", "properties": {"barrier for holes": {"bar": "missed, with an error in a change of 0.63 eV, where 0.5 was allowed and predicting no change gives 1.03", "least_change_taken_as_resolved": "0.65 eV"}}, "failed": {"barrier for electrons": "an error in a change of 1.63 eV, against a bar of 0.50 and 1.60 for predicting no change"}}, "known_limit": "Against 12 measured cases on GaN and SiC, ten of this method's conduction edges were within about 0.8 eV, as often high as low. MgO's was about 3 eV too low, and that of an oxide of Al and Ti 1.5 eV too high. So a change in the barrier for electrons between insulators was no better than predicting none.", "caveats": ["By our own rule, a cell is partly crystallised if its cations' strongest Bragg peak is over half a perfect crystal's. Glassy ones have 0.15 to 0.4 of it, and some lie between.", "The hybrid's gaps of these glasses can miss those of real films by about 2 eV either way. Silica's is 9.9 eV against a measured 8.9 (Afanas'ev and Stesmans, 2000), and MgO's barriers on GaN are 2.3 eV for holes and 0.1 for electrons, against a measured 1.2 and 2.8 (Supardan and colleagues, 2019)."], "quench_ps": 13.8, "partly_crystallised": false, "density_g_cm3": 2.287, "optical_permittivity_zz": 2.185, "gap_ev": {"r2scan": 5.149, "hse06": 6.244, "dielectric_dependent_pbe0": 9.144, "dielectric_dependent_pbe0_with_vibrations": 8.674}, "cations": {"Al": {"anions_around": 4.438, "median_bond_angstrom": 1.805}, "Si": {"anions_around": 4.0, "median_bond_angstrom": 1.618}}, "largest_force_left_ev_angstrom": 0.043, "structure_from_learned_potential": {"lattice_angstrom": [[11.967, 0.0, 0.0], [0.0, 11.967, 0.0], [0.0, 0.0, 11.967]], "sites_fractional": [["O", 0.3236, 0.1329, 0.4032], ["O", 0.0156, 0.8588, 0.8757], ["O", 0.9548, 0.3262, 0.4043], ["O", 0.8207, 0.4343, 0.2683], ["Si", 0.5927, 0.1722, 0.2766], ["Si", 0.663, 0.2294, 0.0607], ["Al", 0.5624, 0.2172, 0.6721], ["Si", 0.5281, 0.0711, 0.8966], ["O", 0.3479, 0.5852, 0.0065], ["O", 0.5633, 0.7596, 0.4384], ["O", 0.2116, 0.8771, 0.7684], ["Si", 0.8227, 0.3365, 0.9095], ["O", 0.4799, 0.1917, 0.5395], ["O", 0.7223, 0.7965, 0.7459], ["O", 0.0928, 0.1995, 0.5166], ["Si", 0.6185, 0.7057, 0.7437], ["Al", 0.3184, 0.984, 0.4717], ["O", 0.899, 0.6717, 0.9286], ["O", 0.0409, 0.9683, 0.6383], ["Al", 0.0194, 0.3225, 0.0402], ["O", 0.3683, 0.478, 0.2103], ["Al", 0.0281, 0.2907, 0.7707], ["O", 0.5255, 0.4741, 0.8642], ["Si", 0.625, 0.4555, 0.7779], ["O", 0.1902, 0.9733, 0.9638], ["O", 0.2177, 0.7616, 0.3191], ["Si", 0.2848, 0.5108, 0.1079], ["O", 0.6158, 0.6326, 0.258], ["O", 0.193, 0.7501, 0.9435], ["O", 0.9709, 0.3326, 0.641], ["O", 0.4643, 0.5603, 0.3921], ["O", 0.0119, 0.74, 0.2805], ["O", 0.4289, 0.7457, 0.2729], ["Al", 0.1209, 0.7899, 0.4214], ["O", 0.5943, 0.3543, 0.6944], ["O", 0.7374, 0.4202, 0.8486], ["O", 0.0333, 0.5155, 0.3328], ["O", 0.904, 0.2649, 0.8353], ["O", 0.1378, 0.2012, 0.7327], ["Si", 0.1491, 0.8665, 0.8857], ["Si", 0.6815, 0.6916, 0.1518], ["Si", 0.9492, 0.403, 0.292], ["O", 0.0125, 0.3685, 0.1804], ["Si", 0.9757, 0.9727, 0.5252], ["O", 0.3462, 0.6437, 0.8118], ["O", 0.6077, 0.0759, 0.3681], ["O", 0.3032, 0.4037, 0.8373], ["O", 0.5152, 0.1212, 0.7732], ["Si", 0.9171, 0.7467, 0.1842], ["O", 0.6356, 0.355, 0.1045], ["Si", 0.2312, 0.335, 0.925], ["Al", 0.7534, 0.028, 0.6172], ["Si", 0.3191, 0.7043, 0.9275], ["O", 0.2506, 0.0577, 0.5985], ["O", 0.9457, 0.6142, 0.1386], ["O", 0.0573, 0.1847, 0.0516], ["O", 0.5706, 0.7102, 0.867], ["Si", 0.3193, 0.8232, 0.2616], ["Al", 0.3487, 0.0874, 0.2556], ["O", 0.2478, 0.5255, 0.3859], ["Si", 0.3673, 0.477, 0.3466], ["Si", 0.7322, 0.906, 0.8269], ["O", 0.7873, 0.7574, 0.2132], ["Al", 0.8625, 0.5658, 0.0215], ["O", 0.6484, 0.5764, 0.7128], ["O", 0.1848, 0.586, 0.1499], ["O", 0.6044, 0.7809, 0.0884], ["Si", 0.3706, 0.2433, 0.4752], ["O", 0.2732, 0.0695, 0.1323], ["O", 0.6775, 0.1511, 0.1706], ["O", 0.4666, 0.1629, 0.2292], ["Si", 0.919, 0.8021, 0.9516], ["Al", 0.1805, 0.119, 0.0248], ["O", 0.5353, 0.7661, 0.6504], ["O", 0.0944, 0.3525, 0.9002], ["Al", 0.3907, 0.514, 0.8608], ["O", 0.7802, 0.2427, 0.996], ["O", 0.1098, 0.4287, 0.5177], ["O", 0.9005, 0.4217, 0.9916], ["Si", 0.1905, 0.1819, 0.6129], ["Al", 0.5692, 0.0664, 0.5036], ["Si", 0.5522, 0.8443, 0.5425], ["Al", 0.6895, 0.3864, 0.2347], ["Al", 0.5447, 0.8141, 0.9616], ["Al", 0.3235, 0.9484, 0.0352], ["O", 0.2406, 0.3977, 0.0492], ["O", 0.7303, 0.5913, 0.0768], ["O", 0.1004, 0.6583, 0.4865], ["O", 0.2609, 0.207, 0.9414], ["Al", 0.069, 0.6138, 0.223], ["O", 0.6631, 0.1385, 0.5983], ["O", 0.3397, 0.9483, 0.3238], ["Si", 0.1258, 0.5362, 0.4417], ["O", 0.6548, 0.9339, 0.5515], ["O", 0.2996, 0.8497, 0.1355], ["O", 0.3965, 0.8124, 0.9577], ["O", 0.584, 0.1681, 0.971], ["Al", 0.1813, 0.931, 0.6424], ["O", 0.3859, 0.3517, 0.3971], ["O", 0.6236, 0.2966, 0.325], ["O", 0.7788, 0.007, 0.7557], ["O", 0.8058, 0.8741, 0.9336], ["Si", 0.0253, 0.3207, 0.5209], ["O", 0.953, 0.8265, 0.0823], ["O", 0.862, 0.0346, 0.5223], ["Si", 0.5182, 0.6751, 0.3423], ["O", 0.2221, 0.8725, 0.5124], ["O", 0.0168, 0.8977, 0.4272], ["O", 0.428, 0.02, 0.9658], ["O", 0.4586, 0.9501, 0.5216], ["O", 0.6071, 0.9433, 0.8878], ["O", 0.2866, 0.271, 0.5768]]}, "structure_after_r2scan": {"lattice_angstrom": [[12.047, 0.044, -0.182], [0.044, 11.229, -0.146], [-0.182, -0.146, 12.124]], "sites_fractional": [["O", 0.3178, 0.1211, 0.4064], ["O", 0.0152, 0.8675, 0.8813], ["O", 0.9515, 0.33, 0.4043], ["O", 0.8218, 0.4558, 0.2715], ["Si", 0.5893, 0.1964, 0.2778], ["Si", 0.6626, 0.243, 0.0635], ["Al", 0.5502, 0.2122, 0.6825], ["Si", 0.5306, 0.0777, 0.9029], ["O", 0.3393, 0.5639, 0.0116], ["O", 0.5786, 0.756, 0.4114], ["O", 0.2033, 0.8555, 0.7614], ["Si", 0.8305, 0.3222, 0.9147], ["O", 0.4721, 0.1905, 0.548], ["O", 0.7261, 0.8021, 0.7466], ["O", 0.0802, 0.1773, 0.52], ["Si", 0.6194, 0.7142, 0.7382], ["Al", 0.3248, 0.9705, 0.4707], ["O", 0.9127, 0.6713, 0.9356], ["O", 0.0522, 0.976, 0.6271], ["Al", 0.0385, 0.3267, 0.051], ["O", 0.3475, 0.465, 0.2156], ["Al", 0.0235, 0.283, 0.7703], ["O", 0.5418, 0.4801, 0.8894], ["Si", 0.6303, 0.4556, 0.7956], ["O", 0.1994, 0.9571, 0.9604], ["O", 0.1918, 0.749, 0.3033], ["Si", 0.2682, 0.4991, 0.1101], ["O", 0.6154, 0.6097, 0.2372], ["O", 0.1811, 0.7239, 0.9319], ["O", 0.9696, 0.3305, 0.6408], ["O", 0.4738, 0.5441, 0.3864], ["O", 0.9926, 0.7659, 0.2964], ["O", 0.414, 0.7178, 0.2693], ["Al", 0.1042, 0.8112, 0.412], ["O", 0.5805, 0.3562, 0.711], ["O", 0.7471, 0.4138, 0.8541], ["O", 0.0411, 0.5266, 0.3337], ["O", 0.9047, 0.2471, 0.8336], ["O", 0.1379, 0.1952, 0.7317], ["Si", 0.1468, 0.8518, 0.8782], ["Si", 0.6785, 0.6957, 0.1376], ["Si", 0.948, 0.4137, 0.2935], ["O", 0.0112, 0.3639, 0.1891], ["Si", 0.0028, 0.0354, 0.5173], ["O", 0.3453, 0.6175, 0.8155], ["O", 0.6201, 0.1071, 0.3753], ["O", 0.3176, 0.3745, 0.8493], ["O", 0.4956, 0.1215, 0.7822], ["Si", 0.9069, 0.7627, 0.191], ["O", 0.6481, 0.38, 0.1001], ["Si", 0.2277, 0.3149, 0.9214], ["Al", 0.7686, 0.0372, 0.6127], ["Si", 0.3089, 0.6821, 0.9266], ["O", 0.263, 0.0463, 0.604], ["O", 0.9481, 0.6251, 0.1502], ["O", 0.0604, 0.1761, 0.052], ["O", 0.5517, 0.7407, 0.8453], ["Si", 0.3058, 0.8028, 0.2555], ["Al", 0.3493, 0.0793, 0.2598], ["O", 0.2523, 0.537, 0.4018], ["Si", 0.3605, 0.4737, 0.3497], ["Si", 0.7425, 0.9201, 0.8259], ["O", 0.7752, 0.7699, 0.2096], ["Al", 0.8749, 0.5655, 0.0278], ["O", 0.6539, 0.5757, 0.7267], ["O", 0.1697, 0.5834, 0.1428], ["O", 0.5918, 0.7829, 0.0789], ["Si", 0.3619, 0.2377, 0.4816], ["O", 0.2813, 0.0588, 0.1319], ["O", 0.6663, 0.1616, 0.1719], ["O", 0.4613, 0.1662, 0.2417], ["Si", 0.9234, 0.8114, 0.9593], ["Al", 0.1795, 0.102, 0.0285], ["O", 0.5523, 0.7559, 0.6244], ["O", 0.0964, 0.3469, 0.8912], ["Al", 0.4031, 0.4914, 0.8732], ["O", 0.7759, 0.229, 0.9955], ["O", 0.1084, 0.4305, 0.5191], ["O", 0.9125, 0.4127, 0.9964], ["Si", 0.1917, 0.1699, 0.6176], ["Al", 0.5769, 0.0736, 0.5012], ["Si", 0.5716, 0.8393, 0.5223], ["Al", 0.6814, 0.4357, 0.2316], ["Al", 0.53, 0.8356, 0.9552], ["Al", 0.3282, 0.9306, 0.0364], ["O", 0.2154, 0.3782, 0.0515], ["O", 0.739, 0.5963, 0.0652], ["O", 0.0922, 0.6765, 0.4886], ["O", 0.2594, 0.1803, 0.9397], ["Al", 0.0789, 0.643, 0.2344], ["O", 0.6574, 0.1384, 0.6126], ["O", 0.336, 0.9302, 0.3216], ["Si", 0.1264, 0.5466, 0.4469], ["O", 0.6733, 0.9336, 0.5345], ["O", 0.2869, 0.8285, 0.1313], ["O", 0.3837, 0.7962, 0.9606], ["O", 0.5673, 0.1913, 0.9771], ["Al", 0.1831, 0.9129, 0.635], ["O", 0.3743, 0.3434, 0.3995], ["O", 0.6111, 0.3358, 0.3114], ["O", 0.7953, 0.0159, 0.7505], ["O", 0.8104, 0.8845, 0.9353], ["Si", 0.0182, 0.3234, 0.5214], ["O", 0.9487, 0.843, 0.0914], ["O", 0.8764, 0.0714, 0.5281], ["Si", 0.5213, 0.6593, 0.3279], ["O", 0.2282, 0.8583, 0.5041], ["O", 0.0443, 0.9577, 0.4146], ["O", 0.4548, 0.9895, 0.9775], ["O", 0.4722, 0.9461, 0.5073], ["O", 0.6236, 0.9648, 0.8848], ["O", 0.2726, 0.2714, 0.5742]]}, "run_times": ["r²SCAN and HSE06 on the channel's crystal in our DFT code (8 atoms): 8 s on 16 vCPUs (Intel Xeon).", "melt, quench and vibrations of the glass with PET-MAD, 6 runs (112 atoms): 2,626 to 3,510 s each on 4 vCPUs (AMD EPYC).", "r²SCAN relaxation of the glass in our DFT code, 6 runs (112 atoms): 91 to 248 s each on 16 vCPUs (AMD EPYC, Intel Xeon).", "levels of the glass in our DFT code, once with HSE06 and twice with dielectric-dependent PBE0, 6 runs (112 atoms): 170 to 353 s each on 16 vCPUs (AMD EPYC, Intel Xeon).", "melt and quench of the insulator on the channel with PET-MAD, 10 runs (292 atoms): 767 to 2,076 s each on 16 vCPUs (AMD EPYC, Intel Xeon).", "r²SCAN relaxation of the stack in our DFT code, 10 runs (388 atoms): 152 to 309 s each on 16 vCPUs (AMD EPYC)."]}